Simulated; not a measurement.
{"formula": "Ti5PdZn6", "space_group": "Immm", "property": "Bader charges", "method": {"name": "r²SCAN, with Bader's analysis of the density", "program": "our DFT code", "known_error": "In our tests on over 100 crystals, our DFT code's and VASP's mean charges of an element differed by 0.01 e in the median, and by about 0.3 e at most, in perchlorates, where our DFT code's match a calculation with all the electrons."}, "notes": ["Sites are numbered by element in the order of the structure's list, and are given only where an element's atoms differ by 0.05 e or more.", "A Bader charge is not an oxidation state: in a salt it's usually smaller, and in an alloy it also counts how the atoms share the space.", "Our own script averages the atoms' charges, and gives any maximum of the density on a bond between two like atoms of a non-metal or metalloid to those atoms.", "Electrons between the atoms, as in an electride, count as an atom's unless the density has a maximum there.", "The remaining notes are on the crystal's structure and ground state.", "r²SCAN can give a metal moments that are too large, or that the real one lacks, and can choose the wrong order."], "caution": "The crystal's structure or ground state is in some doubt; see the notes after the results.", "structure": {"cell": {"a": 3.974, "b": 7.592, "c": 12.019}, "sites": [["Ti", "2a", 0, 0, 0], ["Ti", "4i", 0, 0, 0.3233], ["Ti", "4j", 0.5, 0, 0.1618], ["Pd", "2d", 0.5, 0, 0.5], ["Zn", "4h", 0, 0.2388, 0.5], ["Zn", "8l", 0, 0.2558, 0.1638]], "relaxed_in": "r²SCAN", "starting_structure": "a calculated one from the Alexandria database"}, "values": {"mean_charges_e": {"Ti": 1.02, "Pd": -0.87, "Zn": -0.7}, "charges_of_unlike_sites_e": {"Ti1": 0.94, "Ti2": 1.11, "Ti3": 0.96, "Zn1": -0.56, "Zn2": -0.77}, "mean_basin_volumes_Å3": {"Ti": 12.1, "Pd": 19.2, "Zn": 17.0}}, "ground_state": {"method": "r²SCAN", "program": "our DFT code", "energy_above_hull_meV_per_atom": 64, "magnetic_order": "ferrimagnetic", "kind_of_order_is_decided_in_this_method": false}, "notes_on_the_results": {"notes": ["The remaining notes are on the crystal's structure and ground state.", "The magnetic order is undecided, since the lowest states are too close to rank with confidence.", "In its magnetic order, a distortion shifts atoms by up to 0.02 Å, which is averaged out in the structure that is given."]}, "run_times": {"this_property": ["Our DFT code, r²SCAN single point with Bader charges (12 atoms, 540 k-points, spin-polarised): 80 s on 16 vCPUs (AMD EPYC)."]}}